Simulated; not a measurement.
{"formula": "Yb(BH4)2", "space_group": "Fddd", "property": "relaxed structure and formation energy", "method": {"name": "r²SCAN", "program": "dft", "known_error": "On compounds other than oxides and halides in our tests, it missed measured formation enthalpies by 0.06 eV per atom and volumes by 1.6% on average. Its competing phases and elements may have used any of our builds. Put on one zero, their energies agreed within 0.13 meV per atom in nine of ten, but about one magnetic run in fifty ended in another state."}, "notes": ["The values with spin–orbit coupling rest on a further run, with no atom moved. All the others leave it out.", "The hull is built from a list of measured and predicted phases of these elements, in the same method. Most of those were relaxed by a learned potential and then loosely by DFT, which in a few left the potential's cell as it was.", "The formation energy leaves out zero-point energy, which matters with so much hydrogen.", "A label such as H1 counts that element's sites, in the structure's order.", "The formation energy is relative to fcc Yb, α-rhombohedral B and H₂ molecules.", "r²SCAN binds trivalent Yb too weakly, by about 0.6 eV for each Yb atom beyond its usual error, and divalent YbCl₂ by 0.4, in our tests against measurement.", "Its two gaps alone don't show whether spin–orbit coupling has inverted the bands.", "With spin–orbit coupling a gap in r²SCAN is usually too narrow, unless the bands are inverted, so it needn't be nearer the real one than the gap without."], "caution": "Some of these results are doubtful; see the notes after them.", "structure": {"origin_choice": 2, "cell": {"a": 7.331, "b": 8.596, "c": 12.667}, "sites": [["Yb", "8a", 0.125, 0.125, 0.125], ["B", "16g", 0.125, 0.125, 0.3524], ["H", "32h", 0.0126, 0.3705, 0.2031], ["H", "32h", 0.1094, 0.0104, 0.4079]], "relaxed_in": "r²SCAN", "before_relaxation": {"source": "a calculated one from the Open Quantum Materials Database", "space_group": "Fdd2", "cell": {"a": 7.301, "b": 12.458, "c": 8.399}, "sites": [["Yb", "8a", 0, 0, 0], ["B", "16b", 0.0109, 0.2277, 0.9907], ["H", "16b", 0.0065, 0.3009, 0.0865], ["H", "16b", 0.0336, 0.264, 0.8571], ["H", "16b", 0.1074, 0.4179, 0.2622], ["H", "16b", 0.1168, 0.0732, 0.2551]]}}, "values": {"formation_energy_eV_per_atom": -0.386, "energy_above_hull_meV_per_atom": 0, "cohesive_energy_eV_per_atom": 3.39, "band_gap_eV": 0.61, "gap_is_direct": true, "least_direct_gap_eV": 0.61, "density_g_per_cm3": 3.37, "volume_Å3_per_atom": 9.07, "magnetic_order": "none", "formation_energy_with_spin_orbit_eV_per_atom": -0.377, "band_gap_with_spin_orbit_eV": 0.16, "least_direct_gap_with_spin_orbit_eV": 0.16, "dimensions_of_bonding": 3, "is_polar": false, "nearest_neighbours_Å": {"B–H": 1.22, "Yb–H": 2.31}, "neighbours": {"Yb": "12 H (4 at 2.31, 4 at 2.40 and 4 at 2.47 Å)", "B": "4 H (2 at 1.22 and 2 at 1.23 Å)", "H1": "1 B at 1.23 Å and 2 Yb at 2.40 and 2.47 Å", "H2": "1 B at 1.22 Å and 1 Yb at 2.31 Å"}, "lowest_mixture_of_other_formulas": [{"formula": "Yb(BH4)3", "space_group": "Fm-3c", "share_of_atoms": 0.857, "formation_energy_eV_per_atom": -0.254, "structure_is_by_analogy": true}, {"formula": "Yb2H5", "space_group": "I4_1/amd", "share_of_atoms": 0.118, "formation_energy_eV_per_atom": -0.674, "structure_is_by_analogy": true}, {"formula": "YbB6", "space_group": "Pm-3m", "share_of_atoms": 0.025, "formation_energy_eV_per_atom": -0.491, "structure_is_from": "the Materials Project"}], "energy_above_that_mixture_meV_per_atom": -77}, "notes_on_the_results": {"notes": ["DFT reaches this structure both by itself and after a learned potential has taken the relaxation's first steps. No distortion of lower symmetry was looked for, except any that an order of spins or orbitals brings, so the crystal may be unstable against one.", "With a gap as narrow as this crystal's, r²SCAN can put the wrong valley lowest, as it does in Ge.", "The crystal's relaxation began in space group Fdd2 with 22 atoms in the primitive cell, and ended within 0.03 Å of the higher symmetry of space group Fddd.", "Through its 12 H, Yb shares edges with 4 Yb and 6 B. Through its 4 H, B shares edges with 3 Yb.", "Another structure of this formula, one built by analogy with a form of CaB₂H₈, in space group C2/c, lies 1 meV per atom below the crystal, which counts as a tie, and its volume is about 2% smaller.", "The relaxed crystal is itself among the listed phases, one built by analogy with a form of CaB₂H₈.", "No moments survive from a start with parallel spins.", "The band gap is direct, at Γ. r²SCAN puts ytterbium's filled 4f states too high, so the real gap may be much wider than r²SCAN's."]}, "run_times": {"relaxation_and_ground_state": ["The learned potential PET-MAD, first guess at the structure, which DFT may not use (22 atoms): 14 s on 4 vCPUs (Intel Xeon).", "r²SCAN single point, 4 runs (22 atoms): from 16 s (75 k-points) to 27 s (192 k-points) on 4 vCPUs (Intel Xeon), summing to 85 s.", "r²SCAN single point, 2 runs (22 atoms, 256 k-points): 13 to 14 s each on 16 vCPUs (Intel Xeon).", "r²SCAN relaxation (22 atoms, 96 k-points, 8 steps): 17 s on 16 vCPUs (Intel Xeon).", "r²SCAN relaxation (22 atoms, 45 k-points, 5 steps): 29 s on 4 vCPUs (Intel Xeon).", "r²SCAN single point with band energies (22 atoms, 128 k-points, bands at 110 k-points): 14 s on 16 vCPUs (Intel Xeon).", "r²SCAN single point with band energies (22 atoms, 128 k-points, bands at 4 k-points): 17 s on 4 vCPUs (Intel Xeon).", "r²SCAN+SOC single point with band energies, 2 runs (22 atoms, 75 k-points): 19 s (with a search for the band edges over many further k-points) and 24 s (bands at 10 k-points) on 16 vCPUs (Intel Xeon).", "Together these used 37 vCPU-minutes."]}}